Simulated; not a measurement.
{"formula": "La4Ag3Sn", "space_group": "I4/mmm", "property": "Bader charges", "method": {"name": "r²SCAN, with Bader's analysis of the density", "program": "our DFT code", "known_error": "In our tests on over 100 crystals, our DFT code's and VASP's mean charges of an element differed by 0.01 e in the median, and by about 0.3 e at most, in perchlorates, where our DFT code's match a calculation with all the electrons."}, "notes": ["Sites are numbered by element in the order of the structure's list, and are given only where an element's atoms differ by 0.05 e or more.", "A Bader charge is not an oxidation state: in a salt it's usually smaller, and in an alloy it also counts how the atoms share the space.", "Our own script averages the atoms' charges, and gives any maximum of the density on a bond between two like atoms of a non-metal or metalloid to those atoms.", "Electrons between the atoms, as in an electride, count as an atom's unless the density has a maximum there.", "The values leave out spin–orbit coupling."], "caution": "The crystal's structure or ground state is in some doubt; see the notes after the results.", "values": {"mean_charges_e": {"La": 1.3, "Ag": -1.21, "Sn": -1.59}, "charges_of_unlike_sites_e": {"Ag1": -1.08, "Ag2": -1.27}, "mean_basin_volumes_Å3": {"La": 25.2, "Ag": 30.5, "Sn": 37.3}}, "structure": {"cell": {"a": 5.448, "c": 15.479}, "sites": [["La", "8g", 0, 0.5, 0.127], ["Ag", "2a", 0, 0, 0], ["Ag", "4e", 0, 0, 0.2455], ["Sn", "2b", 0, 0, 0.5]], "relaxed_in": "r²SCAN", "starting_structure": "a calculated one from the Alexandria database"}, "ground_state": {"method": "r²SCAN", "program": "our DFT code", "energy_above_hull_meV_per_atom": 47, "magnetic_order": "ferromagnetic", "kind_of_order_is_decided_in_this_method": false}, "notes_on_the_results": {"notes": ["The remaining notes are on the crystal's structure and ground state.", "The magnetic order is undecided, since a rougher run with opposed spins, which are slight within the atomic spheres, ended near or below parallel spins and wasn't followed up. DFT often gives a metal weak moments that the real one lacks, so this one's may not be real."]}, "run_times": {"this_property": ["Our DFT code, r²SCAN single point with Bader charges (8 atoms, 392 k-points, spin-polarised): 77 s on 4 vCPUs (AMD EPYC)."]}}